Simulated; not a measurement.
{"formula": "RbGdTeS", "space_group": "R3m", "property": "refractive index and optical absorption", "method": {"name": "r²SCAN+rVV10 by independent particles, moved to HSE06's gap, without excitons, local fields, phonons or spin–orbit coupling", "program": "dft", "known_error": "We have no test on magnets, and in our tests on 54 other crystals with direct gaps over 1.2 eV, it missed the refractive index measured below the gap by 3% on average."}, "notes": ["In a magnet one shift for all transitions is crude, and those within an ion's own shell, which colour many such crystals, are missing. If p, d or f levels of Te form a band edge, spin–orbit coupling mixes them, which can brighten a weak or forbidden transition, though not one that parity forbids, and can shrink the spread between polarisations. r²SCAN+rVV10 misplaces the f levels of Gd, so the transitions from or to them are unreliable.", "Spin–orbit coupling, which is left out, narrows the band gap by an estimated 0.22 eV, and may move the onsets by as much.", "The onsets share the error of HSE06's gap. In our tests on 150 semiconductors to which it gave 1 to 4 eV, HSE06 missed the measured gap by 0.3 eV on average, and was up to about 1 eV too narrow in ionic ones.", "The remaining notes are on the crystal's structure and ground state.", "The gap in r²SCAN+rVV10 is typically 20 to 30% too narrow, by our tests.", "With spin–orbit coupling a gap in r²SCAN+rVV10 is usually too narrow, so it needn't be nearer the real one than the gap without.", "r²SCAN+rVV10 can choose the wrong magnetic order, or give one to a crystal that really has none."], "caution": "Some of these results are doubtful; see the notes after them.", "structure": {"cell": {"a": 4.287, "c": 24.212}, "sites": [["Rb", "3a", 0, 0, 0], ["Gd", "3a", 0, 0, 0.4847], ["Te", "3a", 0, 0, 0.2278], ["S", "3a", 0, 0, 0.7616]], "relaxed_in": "r²SCAN+rVV10", "starting_structure": "a calculated one from the Open Quantum Materials Database"}, "values": {"refractive_index_at_long_wavelengths": 2.39, "electronic_permittivity": 5.72, "refractive_index_at_589_nm": 2.66, "refractive_index_at_589_nm_by_polarisation": {"across c": 2.75, "along c": 2.46}, "birefringence_at_long_wavelengths": 0.145, "birefringence_at_589_nm": 0.293, "abbe_number": null, "onset_of_direct_absorption_at_1_per_μm_eV": 2.54, "onset_above_band_gap_eV": 0.51, "onset_of_direct_absorption_at_10_per_μm_eV": 2.78, "direct_absorption_at_589_nm_per_μm": 0, "efficiency_of_an_ideal_solar_cell_0.5_μm_thick_by_direct_absorption_percent": 9.1}, "ground_state": {"method": "r²SCAN+rVV10", "program": "dft", "energy_above_hull_meV_per_atom": 34, "magnetic_order": "antiferromagnetic"}, "notes_on_the_results": {"notes": ["Every transition is moved up by 0.39 eV, which makes the least direct gap 2.03 eV, as in HSE06. That is also its band gap.", "The transition across r²SCAN+rVV10's least direct gap is forbidden or nearly so: its Kane energy 2|p|²/m is under 0.01 eV. The first transition at that point whose mean Kane energy is 1 eV or more lies 0.74 eV higher.", "Direct absorption that is under 1 per μm, but can still matter in a thick piece, begins at the least direct gap of 2.03 eV.", "Some polarisation reaches 1 per μm at 2.52 eV, and at 2.70 eV all of them do, a spread of 0.18 eV. By axis, it is first reached at 2.53 eV across c and 2.70 eV along c.", "Up to 9 eV, the mean ε₂, smoothed by 0.1 eV, has peaks of 6.8 at 3.3 eV and 7.1 at 6.6 eV.", "The mean index rises by 0.4002 from 656 to 486 nm, for an Abbe number of 4.1, which doesn't count, since the crystal absorbs at or near those wavelengths.", "Sunlight (AM1.5G) offers 14.0 mA/cm² above the band gap of 2.03 eV, of which a film 500 nm thick on a mirror, with no reflection at its front, absorbs 5.8. With only the radiative loss of a perfect absorber with that gap, a film's efficiency would be 9.1%.", "The order of its spins splits polarisations that the given structure makes alike, so the spread of the onsets is unsure, and the birefringence may owe something to that order."]}, "run_times": {"this_property": ["HSE06 single point with band energies (16 atoms, 20 k-points, bands at 6 k-points, spin-polarised): 2.8 min on 16 vCPUs (Intel Xeon).", "PBEsol+U single point (16 atoms, 6 k-points, spin-polarised): 18 s on 4 vCPUs (Intel Xeon).", "HSE06 single point (16 atoms, 20 k-points, spin-polarised): 1.8 min on 16 vCPUs (Intel Xeon).", "r²SCAN+rVV10 single point with independent-particle optics (16 atoms, 128 k-points, 64-point k-mesh for the optics, 235 bands, k·p interpolation between the k-points, spin-polarised): 5.7 min on 16 vCPUs (Intel Xeon).", "r²SCAN+rVV10 single point with independent-particle optics (16 atoms, 128 k-points, 1 k-point for the optics, 80 empty bands, spin-polarised): 4.4 min on 16 vCPUs (Intel Xeon).", "Together these used 3.9 vCPU-hours."]}}